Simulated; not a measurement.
{"formula": "WRhPt2", "space_group": "I-4m2", "property": "orbital make-up of the electronic states", "method": {"name": "r²SCAN, with Löwdin's projections of the states", "program": "our DFT code", "known_error": "In our tests on 61 crystals, our DFT code and VASP agreed within 0.05 eV on a centre and 1 point on a share nine times in ten, but another choice of orbitals often changes a share by 10 to 60% of itself, and typically moves a centre by 0.1 eV, or by 0.3 for an early metal's d and 0.7 for a metal's p."}, "notes": ["Our DFT code projects the states on free atoms' orbitals, made orthogonal by Löwdin's method, and our own script averages over energy, so counts and shares are approximate.", "A shell's centre is the mean energy of the middle 80% of its filled states, over all its element's atoms, and its marks are the means around their 10% and 90% points. Its count includes its share of the bonds, so a formally empty shell has one too.", "Energies are from the Fermi level, and states are counted down to −12 eV, or −17 for W 5d. A shell may have gaps between its marks, so its centre is a mean and needn't be a level. Weight in a distant band can pull a mark far out, and the centre too.", "Densities of states are of both spins, and are converged to about 5%, except beside narrow peaks and in dips. Those at the Fermi level are averaged over about 0.1 eV, so beside a steep edge they take in its tail.", "The rest of the states lies in shells that aren't named, such as most elements' outer s, or in no orbital, as between the atoms. Most metals' empty p shells aren't projected on, so their neighbours' counts and shares take in part of that weight.", "These states are calculated without spin–orbit coupling, which would split Pt 5d and W 5d."], "structure": {"cell": {"a": 3.898, "c": 7.808}, "sites": [["W", "2a", 0, 0, 0], ["Rh", "2c", 0, 0.5, 0.25], ["Pt", "2b", 0, 0, 0.5], ["Pt", "2d", 0, 0.5, 0.75]], "relaxed_in": "r²SCAN", "starting_structure": "a calculated one from the Alexandria database"}, "values": {"filled_shells": {"W 5d": {"electrons_per_atom": 4.8, "centre_eV": -3.57, "lower_mark_eV": -6.6, "upper_mark_eV": -0.7}, "Rh 4d": {"electrons_per_atom": 8.2, "centre_eV": -3.04, "lower_mark_eV": -6.0, "upper_mark_eV": -0.8}, "Pt 5d": {"electrons_per_atom": 8.9, "centre_eV": -4.13, "lower_mark_eV": -6.5, "upper_mark_eV": -1.2}}, "states_at_the_fermi_level_per_eV_per_atom": 0.68, "mean_states_per_eV_per_atom_in_ranges_from_the_fermi_level": {"−1.5 to 0 eV": 0.86, "−0.3 to 0 eV": 0.73, "0 to 0.3 eV": 0.65, "0 to 1.5 eV": 0.73}, "shares_at_the_fermi_level_percent": {"W 5d": 34, "Pt 5d": 32, "Rh 4d": 25, "the rest": 9}, "states_at_the_fermi_level_per_eV_per_atom_of_its_element": {"W 5d": 0.93, "Rh 4d": 0.67, "Pt 5d": 0.44}}, "ground_state": {"method": "r²SCAN", "program": "our DFT code", "energy_above_hull_meV_per_atom": 27, "magnetic_order": "none"}, "notes_on_the_results": {"notes": ["Within 1.5 eV of the Fermi level the density of states, per eV and atom and averaged over about 0.1 eV, is highest (1.12) at −0.55 eV. Within 1.5 eV of the Fermi level it is lowest (0.64) at +0.85 eV.", "The remaining notes are on the crystal's structure and ground state.", "Another structure of this formula, one from Alexandria in space group Pmmn, lies 27 meV per atom below the crystal."]}, "run_times": {"this_property": ["Our DFT code, r²SCAN single point with density of states (4 atoms, 10×10×10 k-mesh, 19×19×19 k-mesh for the density of states): 50 s on 4 vCPUs (Intel Xeon)."]}}